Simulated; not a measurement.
{"formula": "CrCo2Pt9", "space_group": "P4/mmm", "property": "Bader charges", "method": {"name": "r²SCAN, with Bader's analysis of the density", "program": "our DFT code", "known_error": "In our tests on over 100 crystals, our DFT code's and VASP's mean charges of an element differed by 0.01 e in the median, and by about 0.3 e at most, in perchlorates, where our DFT code's match a calculation with all the electrons."}, "notes": ["Sites are numbered by element in the order of the structure's list, and are given only where an element's atoms differ by 0.05 e or more.", "A Bader charge is not an oxidation state: in a salt it's usually smaller, and in an alloy it also counts how the atoms share the space.", "Our own script averages the atoms' charges, and gives any maximum of the density on a bond between two like atoms of a non-metal or metalloid to those atoms.", "Electrons between the atoms, as in an electride, count as an atom's unless the density has a maximum there.", "The values leave out spin–orbit coupling.", "The remaining notes are on the crystal's structure and ground state.", "r²SCAN can give a metal moments that are too large, or that the real one lacks, and can choose the wrong order."], "structure": {"cell": {"a": 3.881, "c": 11.627}, "sites": [["Cr", "1a", 0, 0, 0], ["Co", "2g", 0, 0, 0.3344], ["Pt", "1c", 0.5, 0.5, 0], ["Pt", "2e", 0, 0.5, 0.5], ["Pt", "2h", 0.5, 0.5, 0.3347], ["Pt", "4i", 0, 0.5, 0.169]], "relaxed_in": "r²SCAN", "starting_structure": "a calculated one from the Alexandria database"}, "values": {"mean_charges_e": {"Cr": 1.18, "Co": 0.78, "Pt": -0.3}, "charges_of_unlike_sites_e": {"Pt1": -0.41, "Pt2": -0.26, "Pt3": -0.26, "Pt4": -0.33}, "mean_basin_volumes_Å3": {"Cr": 9.4, "Co": 9.8, "Pt": 16.2}}, "ground_state": {"method": "r²SCAN", "program": "our DFT code", "energy_above_hull_meV_per_atom": null, "magnetic_order": "antiferromagnetic"}, "run_times": {"this_property": ["Our DFT code, r²SCAN single point with Bader charges (24 atoms, 324 k-points, spin-polarised): 2.4 min on 16 vCPUs (Intel Xeon)."]}}